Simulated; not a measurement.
{"formula": "Cs3SnSb3", "space_group": "Cm", "property": "Mössbauer parameters", "of": {"nucleus": "119Sn"}, "method": {"name": "r²SCAN+rVV10", "program": "dft", "known_error": "These runs use's own PAW data, which differ from the ground state's."}, "notes": ["The parameters are for atoms at rest. Velocities are for the γ ray of 23.87 keV. The splitting has the sign of eQVzz, for the excited level's tabulated quadrupole moment Q of −132 mb (Stone, IAEA, INDC(NDS)-0833, 2021).", "The isomer shift is against CaSnO₃ or SnO₂, from the density at the nucleus by a straight line that is fitted to the measured shifts of 27 sites. How well it ranks similar crystals hasn't been tested.", "Spin–orbit coupling is left out, which can move the gradients at and beside Sn and Sb. In our tests it moved some heavy elements' by next to nothing, and Bi's in Bi₂Se₃ by over half."], "caution": "The crystal's structure or ground state is in some doubt; see the notes after the results.", "values": {"sites": {"Sn": {"isomer_shift_mm_per_s": 2.4, "quadrupole_splitting_mm_per_s": 1.37, "Vzz_1e21_V_per_m2": -16.1, "asymmetry": 0.39, "Vzz_axis": "at 56° to its shortest bond (to Sb)"}}}, "structure": {"cell": {"a": 18.917, "b": 4.376, "c": 7.5, "beta": 97.83}, "sites": [["Cs", "2a", 0, 0, 0], ["Cs", "2a", 0.2918, 0, 0.7432], ["Cs", "2a", 0.5882, 0, 0.5005], ["Sn", "2a", 0.2101, 0, 0.2488], ["Sb", "2a", 0.3655, 0, 0.2462], ["Sb", "2a", 0.6714, 0, 0.0049], ["Sb", "2a", 0.9175, 0, 0.4784]], "relaxed_in": "r²SCAN+rVV10", "starting_structure": "a calculated one, made by putting other elements into a structure from the Materials Project or the Crystallography Open Database and relaxing it with the learned potential PET-OMat"}, "ground_state": {"method": "r²SCAN+rVV10", "program": "dft", "energy_above_hull_meV_per_atom": 28, "magnetic_order": "none"}, "notes_on_the_results": {"notes": ["By Löwdin's projections in the DFT code, Sn's valence shell holds 1.54 s and 2.48 p electrons, of which the p orbital along the axis of Vzz holds 0.98 electrons, and the two across it 0.75 each on average. These counts move charge from anions to cations, so they compare only between sites with like neighbours, and to about 0.03 electron. In our tests such counts followed large changes of a gradient, but not always those of about 10%. In a few test crystals an s electron was worth about +3.6 mm/s of shift, and a p electron −0.4.", "The remaining notes are on the crystal's structure and ground state.", "The ground state's bands, in r²SCAN+rVV10, touch or overlap only slightly, and that functional can close a real gap."]}, "run_times": {"this_property": ["r²SCAN+rVV10 single point with electric field gradients (7 atoms, 1,440 k-points): 69 s on 16 vCPUs (Intel Xeon).", "r²SCAN+rVV10 single point with electric field gradients on a coarser k-mesh as a check (7 atoms, 756 k-points): 59 s on 4 vCPUs (Intel Xeon).", "r²SCAN+rVV10 single point (7 atoms, 135 k-points): 59 s on 4 vCPUs (Intel Xeon).", "Together these used 26 vCPU-minutes."]}}